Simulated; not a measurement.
{"formula": "C11H8FeN4O7", "space_group": "P-1", "property": "relaxed structure and formation energy", "method": {"name": "r²SCAN+rVV10", "program": "dft", "known_error": "On molecular and organic crystals with hydrogen in our tests, none with a Hubbard U, it put 14 formation energies 0.1 eV per atom below their measured enthalpies, and made volumes 5% too small, on average. Its competing phases and elements may have used one too. Put on one zero, their energies agreed within 0.13 meV per atom in nine of ten, but about one magnetic run in fifty ended in another state."}, "notes": ["The hull is built from a list of measured and predicted phases of these elements, in the same method. Most of those were relaxed by a learned potential and then loosely by DFT, which in a few left the potential's cell as it was.", "In our tests the cohesive energies of 22 transition metals missed by 0.4 eV per atom on average, and a compound carries its elements' errors in proportion.", "The formation energy leaves out zero-point energy, which matters with so much hydrogen.", "An organic compound can lie far above the hull and still keep, since its bonds change only over high barriers.", "The groups are judged by their atoms' distances, and leave out bonds to metals.", "A label such as C1 counts that element's sites, in the structure's order.", "The formation energy is relative to ferromagnetic bcc Fe, graphite, O₂ molecules, N₂ molecules and H₂ molecules.", "Our list of phases has no other structure of this formula, so none was compared.", "Without a U, the gap in r²SCAN+rVV10 of a compound with moments on an open d shell can be several times too narrow.", "r²SCAN+rVV10 can choose the wrong magnetic order, or give one to a crystal that really has none."], "caution": "Some of these results are doubtful; see the notes after them.", "structure": {"cell": {"a": 6.767, "b": 10.901, "c": 10.954, "alpha": 108.14, "beta": 98.49, "gamma": 109.23}, "sites": [["Fe", "2i", 0.2138, 0.4133, 0.2178], ["C", "2i", 0.1005, 0.9697, 0.3489], ["C", "2i", 0.2107, 0.7847, 0.0291], ["C", "2i", 0.2112, 0.2064, 0.3665], ["C", "2i", 0.2265, 0.1137, 0.4282], ["C", "2i", 0.3545, 0.1629, 0.5585], ["C", "2i", 0.3806, 0.0746, 0.6313], ["C", "2i", 0.3872, 0.8782, 0.1411], ["C", "2i", 0.3995, 0.6926, 0.2292], ["C", "2i", 0.4639, 0.8334, 0.2372], ["C", "2i", 0.4584, 0.0194, 0.1529], ["C", "2i", 0.4853, 0.3062, 0.6453], ["O", "2i", 0.022, 0.4984, 0.3183], ["O", "2i", 0.2161, 0.6733, 0.5586], ["O", "2i", 0.2114, 0.4399, 0.8595], ["O", "2i", 0.2689, 0.5779, 0.1368], ["O", "2i", 0.289, 0.9454, 0.5873], ["O", "2i", 0.4162, 0.3511, 0.1129], ["O", "2i", 0.4907, 0.5825, 0.372], ["N", "2i", 0.0093, 0.1454, 0.723], ["N", "2i", 0.0606, 0.7125, 0.9371], ["N", "2i", 0.1931, 0.2789, 0.3115], ["N", "2i", 0.4977, 0.8688, 0.848], ["H", "2i", 0.0623, 0.4715, 0.7388], ["H", "2i", 0.094, 0.5749, 0.4115], ["H", "2i", 0.1547, 0.6367, 0.621], ["H", "2i", 0.1574, 0.3372, 0.8273], ["H", "2i", 0.2402, 0.7722, 0.5886], ["H", "2i", 0.1951, 0.4742, 0.9491], ["H", "2i", 0.4593, 0.2794, 0.1312], ["H", "2i", 0.4501, 0.5682, 0.874]], "relaxed_in": "r²SCAN+rVV10", "before_relaxation": {"source": "a measured one from the Crystallography Open Database", "space_group": "P-1", "cell": {"a": 6.96, "b": 10.917, "c": 11.235, "alpha": 108.53, "beta": 101.44, "gamma": 106.69}, "sites": [["Fe", "2i", 0.2191, 0.42, 0.2203], ["C", "2i", 0.0921, 0.9672, 0.3484], ["C", "2i", 0.203, 0.7871, 0.0331], ["C", "2i", 0.2162, 0.2036, 0.3632], ["C", "2i", 0.2246, 0.1112, 0.4266], ["C", "2i", 0.3542, 0.1584, 0.5548], ["C", "2i", 0.3826, 0.0725, 0.6282], ["C", "2i", 0.3826, 0.8796, 0.1451], ["C", "2i", 0.3946, 0.6978, 0.2352], ["C", "2i", 0.4591, 0.8364, 0.2416], ["C", "2i", 0.4614, 0.0193, 0.1544], ["C", "2i", 0.4899, 0.3012, 0.6398], ["O", "2i", 0.0158, 0.4921, 0.3099], ["O", "2i", 0.179, 0.6706, 0.554], ["O", "2i", 0.2278, 0.4446, 0.8692], ["O", "2i", 0.2635, 0.5853, 0.1428], ["O", "2i", 0.2911, 0.9451, 0.5859], ["O", "2i", 0.4202, 0.3572, 0.1225], ["O", "2i", 0.4863, 0.5911, 0.3809], ["N", "2i", 0.0171, 0.1446, 0.7213], ["N", "2i", 0.0538, 0.7168, 0.9443], ["N", "2i", 0.2075, 0.2755, 0.3083], ["N", "2i", 0.4871, 0.8714, 0.8478], ["H", "2i", 0.063, 0.49, 0.737], ["H", "2i", 0.063, 0.546, 0.377], ["H", "2i", 0.156, 0.66, 0.619], ["H", "2i", 0.185, 0.361, 0.847], ["H", "2i", 0.216, 0.752, 0.574], ["H", "2i", 0.227, 0.48, 0.95], ["H", "2i", 0.454, 0.299, 0.132], ["H", "2i", 0.482, 0.586, 0.877]]}}, "values": {"formation_energy_eV_per_atom": -0.401, "energy_above_hull_meV_per_atom": 290, "cohesive_energy_eV_per_atom": 5.16, "band_gap_eV": 0.08, "gap_is_direct": true, "least_direct_gap_eV": 0.08, "density_g_per_cm3": 1.74, "volume_Å3_per_atom": 11.23, "magnetic_order": "ferromagnetic", "kind_of_order_is_decided_in_this_method": false, "net_moment_μB_per_formula_unit": 4.0, "covalent_groups_of_non_metals_per_formula_unit": {"C11N4O3": 1, "H2O": 4}, "dimensions_of_bonding": 1, "is_polar": false, "nearest_neighbours_Å": {"O–H": 0.97, "C–N": 1.16, "C–O": 1.23, "C–C": 1.39, "Fe–N": 2.02}, "neighbours": {"Fe": "2 N at 2.02 and 2.04 Å and 4 O at 2.06 to 2.19 Å [FeN₂O₄ octahedron, angles 79 to 97°]", "C1, C2, C3 and C10": "1 N at 1.16 Å and 1 C at 1.40 to 1.41 Å (N–C–C 174 to 177°)", "C4 and C7": "3 C at 1.39 to 1.41 Å", "C5 and C9": "3 C at 1.39 to 1.47 Å", "C6, C8 and C11": "1 O at 1.23 to 1.26 Å and 2 C at 1.42 to 1.47 Å", "O1 and O6": "2 H at 0.98 to 1.01 Å (108 to 110° apart) and 1 Fe at 2.06 to 2.08 Å", "O2 and O3": "2 H at 0.97 to 0.98 Å (108° apart)", "O4 and O7": "1 C at 1.25 to 1.26 Å and 1 Fe at 2.15 to 2.19 Å (C–O–Fe 108 to 109°)", "O5": "1 C at 1.23 Å", "N1 and N4": "1 C at 1.16 Å", "N2 and N3": "1 C at 1.16 Å and 1 Fe at 2.02 to 2.04 Å (C–N–Fe 171 to 177°)", "H1, H2 and H8": "1 O at 0.99 to 1.01 Å, facing 1 O at 1.54 to 1.73 Å (O–H···O 170 to 175°)", "H3, H5 and H6": "1 O at 0.97 Å, facing 1 O at 1.81 to 1.93 Å (O–H···O 158 to 161°)", "H4 and H7": "1 O at 0.98 Å, facing 1 N at 1.81 to 1.86 Å (O–H···N 163 to 172°)"}, "lowest_mixture_of_other_formulas": [{"formula": "NH4HCO3", "space_group": "Pccn", "share_of_atoms": 0.403, "formation_energy_eV_per_atom": -0.965, "structure_is_from": "the Materials Project"}, {"formula": "C", "share_of_atoms": 0.258}, {"formula": "C3H3O3N3", "space_group": "C2/c", "share_of_atoms": 0.226, "formation_energy_eV_per_atom": -0.711, "structure_is_from": "the Materials Project"}, {"formula": "Fe2O3", "space_group": "R-3c", "share_of_atoms": 0.081, "formation_energy_eV_per_atom": -1.735, "structure_is_from": "the Materials Project"}, {"formula": "N2", "space_group": "P4_2/mnm", "share_of_atoms": 0.032, "formation_energy_eV_per_atom": -0.047, "structure_is_from": "the Materials Project"}], "energy_above_that_mixture_meV_per_atom": 290}, "measured": ["Measured at 180 K: a = 6.960 Å, b = 10.917 Å, c = 11.235 Å, α = 108.53°, β = 101.44° and γ = 106.69° (Soula et al., Dalton Transactions, 2003; COD 7012775). The relaxed volume is 5.2% smaller. In the measured cell, the relaxed fractional coordinates put every atom but H within 0.25 Å of its measured place, and every H within 0.39 Å. A measured place of H is often rough, above all where it was found with X-rays, which hardly see H and put it too near the atom that it is bonded to."], "notes_on_the_results": {"notes": ["DFT reaches this structure both by itself and after a learned potential has taken the relaxation's first steps. No distortion of lower symmetry was looked for, except any that an order of spins or orbitals brings, so the crystal may be unstable against one.", "Its volume ends 5% smaller than in the measured structure from which it began. The calculation leaves out thermal and zero-point expansion.", "The strongest bonds, judged by their lengths, form chains and separate H₂O groups, and the shortest contact between those is O–H at 1.54 Å. Between atoms other than H it is O–O at 2.55 Å.", "The magnetic order is undecided, since the lowest states are too close to rank with confidence.", "The band gap is direct, at a point near k = (0.43, 0.24, −0.39). Both edges of the gap belong to the minority spin. The valence bands are as high at Γ, to within 0.01 eV. The conduction bands are as low at a point near k = (0.36, 0.34, −0.27), to within 0.01 eV. Here k is in the reciprocal axes of the conventional cell."]}, "run_times": {"relaxation_and_ground_state": ["The learned potential PET-OMat, first guess at the structure, which DFT may not use (62 atoms): 32 s on 4 vCPUs (Intel Xeon).", "r²SCAN+rVV10 single point, 23 runs: from 17 s (62 atoms, 45 k-points, light settings) to 1.9 min (124 atoms, 24 k-points, spin-polarised, light settings) on 16 vCPUs (AMD EPYC), summing to 27 min.", "r²SCAN+rVV10 relaxation, 10 runs: from 47 s (62 atoms, 36 k-points, spin-polarised, 2 steps) to 8.0 min (124 atoms, 96 k-points, spin-polarised, 2 steps) on 16 vCPUs (AMD EPYC), summing to 34 min.", "r²SCAN+rVV10 single point with band energies, 2 runs (62 atoms, 192 k-points, spin-polarised): 4.0 min (bands at 198 k-points) and 4.1 min (bands at 115 k-points) on 16 vCPUs (AMD EPYC).", "Together these used 18 vCPU-hours."]}}